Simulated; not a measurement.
{"formula": "YPd0.476Ni0.524Al", "space_group": "P-62m", "property": "random alloy", "of": {"alloy": "YPd1-xNixAl", "x": 0.524}, "method": {"name": "r²SCAN on a special quasirandom cell of 63 atoms, at 0 K and without the entropy of mixing", "program": "The DFT code, and icet 4.0 for the arrangement", "known_error": "We have no test on such alloys, and in our tests on eight alloys of two metals, the mixing energy missed the measured or fitted one by 17 meV per atom on average, and by 48 in Cu–Au."}, "notes": ["Neither end member was found to have moments, and the cell was calculated without spin.", "The distances are means over each shared site's 9 nearest atoms.", "Pd is spread evenly over 2 kinds of site, though real atoms may prefer one."], "structure": {"cell": {"a": 7.063, "c": 3.943}, "sites": [["Y", "3f", 0.4158, 0, 0], [{"Pd": 0.476, "Ni": 0.524}, "1a", 0, 0, 0], [{"Pd": 0.476, "Ni": 0.524}, "2d", "1/3", "2/3", 0.5], ["Al", "3g", 0.7657, 0, 0.5]], "relaxed_in": "r²SCAN", "starting_structure": "one between the relaxed YPdAl and YNiAl, both begun in the structure of YPdAl, which is a calculated one from the Materials Project"}, "values": {"mixing_energy_meV_per_atom": 0.2, "interaction_parameter_eV_per_shared_site": 0.003, "formation_energy_eV_per_atom": -0.738, "density_g_per_cm3": 5.77, "volume_Å3_per_atom": 18.93, "volume_above_vegards_law_percent": 0.1, "mean_nearest_neighbour_distances_Å": {"Y–Pd": 2.94, "Y–Ni": 2.88, "Pd–Al": 2.71, "Ni–Al": 2.64}}, "ground_state": {"method": "r²SCAN", "program": "dft", "energy_above_hull_meV_per_atom": 19}, "notes_on_the_results": {"notes": ["Among measured and predicted phases the hull is of Y3NiPd2Al3 (P-62m) and YNiAl (Pnma), and lies 19 meV per atom below the end members in this structure, from which the mixing energy is taken.", "The mixing energy takes the end members on the cell's own k-points, and would be 0.7 meV per atom with them on their usual meshes. In our tests on small cells of metals, the k-points left errors of up to 4 meV per atom in the mixing energy.", "The structure is the supercell's average, in YPdAl's symmetry, and the atoms lie up to 0.14 Å from its sites. A learned potential took the relaxation's first steps, and DFT finished it.", "The formation energy is relative to hcp Y (ferromagnetic in r²SCAN, unlike the real metal; the moments lower that metal by about 40 meV per Y atom), fcc Pd (ferromagnetic in r²SCAN, unlike the real metal; the moments lower that metal by about 10 meV per Pd atom), ferromagnetic fcc Ni and fcc Al."]}, "run_times": {"this_property": ["r²SCAN single point, 11 runs: from 8 s (9 atoms, 225 k-points, light settings) to 30 s (18 atoms, 5×5×5 k-mesh, spin-polarised, light settings) on 4 vCPUs (AMD EPYC), summing to 3.0 min.", "r²SCAN single point, 3 runs (18 atoms, spin-polarised, light settings): from 21 s (180 k-points) to 29 s (162 k-points) on 16 vCPUs (AMD EPYC), summing to 73 s.", "r²SCAN relaxation (9 atoms, 250 k-points, 6 steps): 24 s on 4 vCPUs (AMD EPYC).", "r²SCAN relaxation (9 atoms, 588 k-points, 6 steps): 13 s on 16 vCPUs (AMD EPYC).", "r²SCAN single point with band energies (9 atoms, 360 k-points, bands at 134 k-points): 12 s on 16 vCPUs (AMD EPYC).", "The learned potential PET-OMat, first guess at the structure, which DFT may not use (9 atoms): 10 s on 4 vCPUs (Intel Xeon).", "r²SCAN single point, 15 runs (9 atoms): from 8 s (250 k-points, light settings) to 28 s (225 k-points, spin-polarised, light settings) on 4 vCPUs (AMD EPYC), summing to 4.1 min.", "r²SCAN single point, 6 runs: from 12 s (18 atoms, 5×5×5 k-mesh, spin-polarised, light settings) to 3.0 min (63 atoms, 80 k-points) on 16 vCPUs (AMD EPYC), summing to 4.7 min.", "r²SCAN relaxation, 3 runs (9 atoms): from 24 s (112 k-points, 8 steps) to 28 s (270 k-points, 5 steps) on 4 vCPUs (AMD EPYC), summing to 76 s.", "r²SCAN relaxation, 2 runs (5 steps): 12 s (9 atoms, 637 k-points) and 3.0 min (63 atoms, 36 k-points) on 16 vCPUs (AMD EPYC).", "r²SCAN single point with band energies (9 atoms, 360 k-points, bands at 144 k-points): 10 s on 16 vCPUs (AMD EPYC).", "The learned potential PET-MAD, relaxations of the shaken end members, with the choice of their supercell (63 atoms): 24 s on 4 vCPUs (Intel Xeon).", "icet and the learned potential PET-MAD, search for a special quasirandom structure, and its relaxation to start DFT from (63 atoms): 32 s on 4 vCPUs (Intel Xeon).", "Together these used 3.2 vCPU-hours.", "Its runs, timed or not, include those on its pure end members."]}}